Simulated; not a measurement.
{"material": "amorphous SiO₂/largely crystalline HfO₂ with an oxide layer of Yb", "family": "dipole layers between amorphous silica and largely crystalline hafnia", "design": {"dopant": "Yb", "codopant": null, "share": 50}, "added_cations_1e14_per_cm2": {"Yb": 7.26}, "method": "Learned potentials made this structure. NEP89 quenched the two films, and PET-MAD relaxed them, and then, with every mass set to 25 u, melted the middle of the stack at 5000 K, held it at 3200 K for 4.5 ps, cooled it to 1400 K in 9 ps and then to 100 K, and relaxed it. r²SCAN in VASP at 420 eV (PAW, Γ point, dipole correction) then relaxed it for up to 12 steps, towards 0.12 eV/Å. Atoms tagged 0 stayed where the potentials put them, and those tagged 2 moved as one body. A threshold shift is the vacuum step of a blank, which is the same stack with a layer of HfO₂, less this stack's. The learned potential is poor for open 4f shells, so it melted Lu in place of Yb, and only the DFT relaxation tells the two apart. There Yb is trivalent, with its 4f electrons held in the core, so their levels are left out of the gap. Our DFT code has no PAW file of Eu, Gd or Yb with 4f in the core, so VASP calculated these cells. The undoped ones are our DFT code's.", "check_against_measurements": "This method missed its check: for six elements, differences between mean shifts were 0.32 V off, where 0.25 was allowed and predicting no change gives 0.44. That supports a large change's direction, and not its size. The other quantities are unchecked. No measured shift was compared for Yb.", "limits": "There is no silicon channel, gate metal or fixed charge, and the layer was put at the interface by hand. The potentials have no explicit long-range electrostatics. PET-MAD's energies favour large dipoles more than r²SCAN's do, so it probably exaggerates differences between layers. The slab's free faces can set its gap. The melt's height is fixed by an assumed volume for each oxide, which the added thickness mostly repeats.", "note": "This is one small glass. Its step scatters from glass to glass by 0.6 to 1.2 V, depending on the layer, so only the mean of many is a prediction. A state's shares are of its weight inside VASP's PAW spheres, and another division would give other shares.", "zero_of_the_shifts": "The blank only adds HfO₂ to HfO₂, which should shift nothing, yet its vacuum step lies 0.26 ± 0.05 V from that of the stack with no layer, for an unknown cause. So the zero of these shifts is unsure by about that much, and those from the blank were mostly more negative than the measured ones.", "threshold_shift_of_all_cells_V": {"mean": -0.272, "standard_error": 0.088, "cells": 127, "mean_from_the_stack_with_no_layer": -0.004}, "r2SCAN": {"vacuum_step_hafnia_less_silica_eV": -1.382, "slab_gap_eV": 3.954, "highest_filled_state_shares": {"O": 0.92, "Si": 0.0, "Hf": 0.08, "Yb": 0.0}, "lowest_empty_state_shares": {"O": 0.2, "Si": 0.0, "Hf": 0.69, "Yb": 0.12}, "threshold_shift_V": -0.278, "largest_force_left_eV_per_angstrom": 0.172, "dopants": {"Yb": {"effective_coordination_number": 4.9, "oxygen_bond_angstrom": 2.187, "share_of_its_oxygens_on_Si": 0.47, "share_of_its_oxygens_on_Hf": 0.61}}, "Si_O_Si_bridges": 40, "oxygens_on_one_Si": 16, "O_O_bonds": 0}, "structure_from_the_learned_potentials": {"cell_angstrom": [10.5, 10.5, 29.0], "elements": "O O O O O O Si O O O O Si O Si O O O O O O Si Si O O O Si O O Si Si O O Si O O O Si Si O O O Si O Si O Si O O O O O Si Si Si O O Si Si O Si O Si O Si O O O Si O O O Si O Hf Hf O O Hf O Hf Hf O O Hf O O Hf O O O O O Hf Hf Hf O O O O O O Hf O Hf O O O Hf O Hf O Hf Hf Hf O O Hf O O O O O O Hf O O O O O O O O Hf O O O Hf Hf O O Hf Hf O O O O Yb Yb Yb Yb Yb O O O Yb O Yb O O O O Yb O O", "tags": "01110010100100101010101110010100001011001011010001100111001001001101110112221122112222222111111122212222122211122111112121111222112112212122211111111111111111111111", "positions_angstrom": [[5.513, 0.102, 5.482], [9.635, 0.556, 9.7], [0.151, 3.434, 13.016], [6.678, 7.22, 10.114], [1.048, 9.253, 6.246], [4.401, 6.578, 8.371], [4.329, 3.548, 9.634], [0.268, 1.223, 5.441], [3.781, 2.795, 17.592], [9.171, 1.807, 7.427], [7.974, 6.078, 5.313], [2.003, 0.489, 11.454], [6.774, 4.021, 6.292], [9.333, 6.546, 8.055], [8.747, 0.411, 12.261], [2.059, 8.61, 8.56], [8.996, 8.665, 11.016], [5.366, 3.629, 8.373], [9.248, 6.544, 9.647], [2.837, 3.448, 8.933], [5.303, 7.59, 9.305], [8.251, 4.642, 6.092], [4.327, 4.696, 10.835], [4.606, 2.195, 10.476], [9.462, 2.944, 16.647], [6.03, 10.327, 8.496], [4.247, 4.987, 6.328], [6.379, 0.347, 9.996], [10.263, 1.562, 8.58], [2.631, 8.54, 10.082], [8.074, 7.434, 7.5], [4.642, 2.486, 6.074], [9.298, 1.867, 5.807], [9.106, 3.44, 5.37], [9.6, 8.614, 14.476], [2.879, 0.58, 5.981], [5.853, 1.425, 11.154], [1.136, 4.595, 12.49], [4.71, 0.629, 7.956], [7.489, 8.835, 5.386], [0.571, 10.175, 11.707], [4.408, 0.924, 6.366], [1.606, 7.773, 10.996], [8.229, 2.359, 15.882], [7.22, 0.104, 7.443], [4.093, 4.812, 12.48], [5.75, 8.758, 8.259], [9.016, 5.047, 7.481], [2.831, 7.26, 6.425], [1.703, 1.982, 10.917], [2.862, 10.128, 10.447], [1.318, 0.357, 6.362], [1.547, 7.996, 7.152], [1.541, 3.29, 9.94], [2.951, 6.194, 15.594], [1.293, 4.592, 10.86], [7.268, 7.373, 6.067], [4.265, 6.544, 6.749], [3.738, 6.343, 12.939], [5.257, 3.793, 6.76], [1.049, 0.831, 7.899], [3.206, 7.129, 14.245], [5.643, 7.14, 6.106], [7.098, 10.354, 5.831], [2.663, 0.66, 12.922], [4.177, 8.048, 10.35], [0.276, 7.023, 7.435], [9.525, 10.237, 11.083], [5.428, 0.549, 12.488], [0.193, 3.01, 9.12], [8.124, 0.929, 5.169], [8.212, 7.194, 10.722], [1.464, 2.039, 18.818], [0.479, 1.939, 23.4], [0.479, 7.194, 23.398], [5.732, 3.092, 23.822], [9.145, 4.699, 20.242], [5.38, 1.119, 17.448], [9.233, 8.344, 23.823], [9.23, 9.779, 22.294], [7.579, 1.076, 19.794], [9.078, 10.062, 20.131], [2.224, 8.342, 23.824], [7.479, 7.196, 23.403], [7.478, 0.69, 21.814], [3.978, 0.69, 21.812], [2.229, 4.528, 22.302], [5.73, 8.344, 23.831], [9.23, 5.902, 23.772], [5.734, 4.699, 20.182], [9.299, 1.975, 19.415], [1.048, 0.548, 15.322], [2.21, 1.24, 16.986], [7.682, 7.925, 15.047], [4.463, 7.411, 16.938], [5.766, 7.176, 19.269], [7.482, 3.416, 22.007], [3.979, 5.941, 21.816], [0.482, 5.933, 21.819], [7.885, 2.965, 14.404], [0.481, 3.407, 22.009], [3.978, 7.192, 23.403], [5.726, 0.652, 23.768], [2.228, 9.777, 22.293], [2.001, 2.926, 15.788], [0.479, 8.657, 22.0], [2.232, 5.9, 23.773], [5.731, 4.533, 22.297], [4.43, 8.008, 14.97], [0.339, 0.484, 19.623], [7.182, 0.202, 18.021], [5.729, 9.78, 22.299], [9.233, 4.53, 22.3], [9.944, 9.966, 15.977], [1.203, 4.907, 17.765], [8.466, 8.733, 16.764], [3.962, 9.306, 19.481], [5.839, 9.752, 20.154], [2.227, 3.089, 23.83], [5.041, 9.252, 17.616], [3.98, 3.415, 22.012], [8.363, 7.512, 19.292], [2.811, 4.427, 20.023], [4.167, 5.847, 19.687], [2.119, 9.879, 20.199], [9.228, 0.649, 23.767], [3.98, 8.664, 22.014], [0.478, 0.683, 21.815], [8.539, 0.788, 15.48], [2.276, 8.39, 13.854], [7.478, 5.942, 21.819], [8.223, 6.33, 12.061], [7.564, 5.796, 19.708], [9.23, 3.092, 23.827], [5.727, 5.902, 23.771], [7.489, 5.899, 14.729], [7.48, 1.946, 23.396], [2.727, 4.48, 16.808], [7.478, 8.664, 22.012], [2.228, 0.647, 23.765], [3.978, 1.942, 23.398], [7.084, 8.615, 18.374], [3.608, 0.532, 18.499], [3.279, 7.537, 18.689], [6.947, 2.452, 11.777], [2.694, 3.993, 12.944], [9.997, 3.859, 18.478], [1.48, 2.141, 13.939], [7.448, 4.483, 12.954], [0.483, 7.944, 12.714], [6.622, 4.908, 16.429], [6.699, 2.531, 16.562], [7.947, 4.909, 17.936], [6.462, 7.214, 16.714], [7.329, 0.934, 13.519], [6.595, 9.432, 14.351], [3.622, 2.438, 19.78], [0.575, 10.301, 17.698], [4.0, 0.672, 15.841], [0.855, 5.985, 13.184], [4.557, 5.4, 17.53], [4.254, 10.009, 14.025], [5.385, 4.368, 13.299], [5.754, 1.952, 19.314]]}, "structure_after_r2SCAN": {"cell_angstrom": [10.5, 10.5, 29.0], "elements": "O O O O O O Si O O O O Si O Si O O O O O O Si Si O O O Si O O Si Si O O Si O O O Si Si O O O Si O Si O Si O O O O O Si Si Si O O Si Si O Si O Si O Si O O O Si O O O Si O Hf Hf O O Hf O Hf Hf O O Hf O O Hf O O O O O Hf Hf Hf O O O O O O Hf O Hf O O O Hf O Hf O Hf Hf Hf O O Hf O O O O O O Hf O O O O O O O O Hf O O O Hf Hf O O Hf Hf O O O O Yb Yb Yb Yb Yb O O O Yb O Yb O O O O Yb O O", "tags": "01110010100100101010101110010100001011001011010001100111001001001101110112221122112222222111111122212222122211122111112121111222112112212122211111111111111111111111", "positions_angstrom": [[5.513, 0.102, 5.482], [9.616, 0.576, 9.692], [0.095, 3.544, 12.944], [6.671, 7.222, 10.113], [1.048, 9.253, 6.246], [4.401, 6.578, 8.371], [4.327, 3.53, 9.623], [0.268, 1.223, 5.441], [3.8, 2.806, 17.434], [9.171, 1.807, 7.427], [7.974, 6.078, 5.313], [1.998, 0.515, 11.417], [6.774, 4.021, 6.292], [9.333, 6.546, 8.055], [8.752, 0.459, 12.261], [2.059, 8.61, 8.56], [8.973, 8.707, 10.995], [5.366, 3.629, 8.373], [9.242, 6.568, 9.645], [2.837, 3.448, 8.933], [5.296, 7.594, 9.306], [8.251, 4.642, 6.092], [4.374, 4.667, 10.826], [4.569, 2.154, 10.436], [9.482, 2.972, 16.51], [6.03, 10.327, 8.496], [4.247, 4.987, 6.328], [6.387, 0.334, 9.992], [10.263, 1.562, 8.58], [2.63, 8.551, 10.072], [8.074, 7.434, 7.5], [4.642, 2.486, 6.074], [9.298, 1.867, 5.807], [9.106, 3.44, 5.37], [9.596, 8.623, 14.38], [2.879, 0.58, 5.981], [5.826, 1.414, 11.122], [1.138, 4.658, 12.438], [4.71, 0.629, 7.956], [7.489, 8.835, 5.386], [0.563, 10.208, 11.689], [4.408, 0.924, 6.366], [1.602, 7.782, 10.974], [8.233, 2.372, 15.781], [7.22, 0.104, 7.443], [4.101, 4.796, 12.46], [5.75, 8.758, 8.259], [9.016, 5.047, 7.481], [2.831, 7.26, 6.425], [1.67, 2.021, 10.928], [2.839, 10.15, 10.406], [1.318, 0.357, 6.362], [1.547, 7.996, 7.152], [1.529, 3.32, 9.922], [2.919, 6.18, 15.471], [1.285, 4.648, 10.806], [7.268, 7.373, 6.067], [4.265, 6.544, 6.749], [3.778, 6.348, 12.863], [5.257, 3.793, 6.76], [1.049, 0.831, 7.899], [3.183, 7.128, 14.149], [5.643, 7.14, 6.106], [7.098, 10.354, 5.831], [2.659, 0.685, 12.878], [4.179, 8.079, 10.349], [0.276, 7.023, 7.435], [9.511, 10.272, 11.077], [5.398, 0.532, 12.441], [0.187, 3.02, 9.103], [8.124, 0.929, 5.169], [8.207, 7.232, 10.71], [1.481, 2.054, 18.662], [0.482, 2.003, 23.212], [0.483, 7.258, 23.21], [5.735, 3.156, 23.633], [9.14, 4.755, 20.068], [5.376, 1.115, 17.311], [9.236, 8.407, 23.634], [9.234, 9.842, 22.106], [7.598, 1.105, 19.611], [9.084, 10.112, 19.964], [2.228, 8.405, 23.636], [7.482, 7.259, 23.215], [7.482, 0.753, 21.625], [3.982, 0.753, 21.623], [2.233, 4.592, 22.113], [5.733, 8.407, 23.642], [9.233, 5.965, 23.583], [5.72, 4.746, 20.018], [9.31, 2.01, 19.241], [1.013, 0.555, 15.205], [2.219, 1.246, 16.84], [7.689, 7.914, 14.925], [4.48, 7.435, 16.826], [5.744, 7.19, 19.054], [7.486, 3.48, 21.818], [3.983, 6.004, 21.628], [0.486, 5.996, 21.63], [7.877, 2.98, 14.31], [0.484, 3.47, 21.821], [3.982, 7.255, 23.214], [5.73, 0.715, 23.58], [2.232, 9.84, 22.105], [2.009, 2.915, 15.644], [0.483, 8.72, 21.812], [2.236, 5.963, 23.584], [5.734, 4.596, 22.109], [4.4, 8.014, 14.884], [0.345, 0.524, 19.459], [7.178, 0.215, 17.865], [5.732, 9.844, 22.111], [9.236, 4.594, 22.112], [9.935, 9.963, 15.88], [1.218, 4.911, 17.604], [8.457, 8.743, 16.63], [3.959, 9.34, 19.336], [5.834, 9.782, 19.989], [2.231, 3.152, 23.641], [5.033, 9.275, 17.484], [3.983, 3.478, 21.824], [8.344, 7.542, 19.139], [2.803, 4.463, 19.862], [4.148, 5.875, 19.517], [2.119, 9.93, 20.035], [9.232, 0.713, 23.578], [3.984, 8.727, 21.825], [0.482, 0.746, 21.627], [8.542, 0.797, 15.396], [2.276, 8.412, 13.755], [7.482, 6.006, 21.63], [8.241, 6.383, 12.058], [7.551, 5.823, 19.534], [9.233, 3.155, 23.638], [5.731, 5.965, 23.583], [7.486, 5.884, 14.625], [7.483, 2.009, 23.208], [2.732, 4.473, 16.651], [7.482, 8.727, 21.824], [2.231, 0.71, 23.577], [3.982, 2.005, 23.209], [7.077, 8.631, 18.205], [3.615, 0.56, 18.361], [3.275, 7.573, 18.561], [6.904, 2.455, 11.743], [2.675, 4.011, 12.884], [9.999, 3.896, 18.328], [1.38, 2.149, 13.826], [7.446, 4.489, 12.881], [0.456, 7.984, 12.668], [6.579, 4.908, 16.278], [6.7, 2.526, 16.441], [7.915, 4.922, 17.776], [6.456, 7.229, 16.556], [7.283, 0.929, 13.487], [6.596, 9.422, 14.281], [3.644, 2.469, 19.616], [0.58, 10.312, 17.565], [3.989, 0.667, 15.731], [0.931, 6.052, 13.153], [4.537, 5.414, 17.383], [4.204, 9.998, 13.939], [5.369, 4.336, 13.319], [5.763, 1.963, 19.162]]}, "run_times": ["melt and quench of 2 cells with the learned potential PET-MAD, 64 runs (164 atoms): 2,050 to 5,884 s each on 4 vCPUs (AMD EPYC, Intel Xeon).", "r²SCAN relaxation in VASP, 128 runs (164 atoms): 921 to 14,231 s each on 16 vCPUs (AMD EPYC, Intel Xeon).", "HSE06 single point in VASP, 4 runs (164 atoms): 1,206 to 1,840 s each on 16 vCPUs (AMD EPYC)."]}